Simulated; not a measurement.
{"formula": "Pr2Fe2O3S2", "space_group": "I4/mmm", "property": "magnetic ordering temperature, exchange couplings and magnons", "method": {"name": "r²SCAN fit to collinear orders' energies, with a classical Monte Carlo", "program": "Our DFT code and UppASD 6.0.2", "known_error": "On insulators in our tests, it came within a quarter of the measured ordering temperature for 8 of 17, and was mostly too high."}, "notes": ["The couplings are from the energies of collinear orders, with the relaxed crystal held. 13 runs were made, in cells of up to 36 atoms. The k-meshes have 45 to 147 points.", "The Curie–Weiss temperature is much rougher than an ordering temperature, and can have the wrong sign where couplings compete.", "A coupling's neighbours are the number of such pairs that an atom of its first site has, on average.", "With the same couplings, quantum spins S would have mean-field and Curie–Weiss temperatures (S + 1)/S times as large as these classical ones.", "For Cr, Mn, Fe and Ni, r²SCAN's couplings are about 1.2 to 2.2 times too strong (judging by Alaei et al., arXiv:2504.15764). Classical spins order too low, which partly hides that in the temperature.", "The remaining notes are on the crystal's structure and ground state.", "Pr is calculated as trivalent, with its 4f electrons held in the core, so their moment and levels are left out. Its PAW file is pslibrary's, regenerated with an added f projector that was set by agreement with VASP.", "Pr's filled 4f level can really lie above the anions' bands, and narrow the gap greatly.", "r²SCAN can choose the wrong magnetic order, or give one to a crystal that really has none.", "r²SCAN puts the magnetic metals Cr, Fe and Co too low in energy beside many of their compounds, so this crystal's energy above the hull may be too high."], "caution": "Some of these results are doubtful; see the notes after them.", "structure": {"cell": {"a": 4.009, "c": 17.925}, "sites": [["Pr", "4e", 0, 0, 0.1815], ["Fe", "4c", 0, 0.5, 0], ["O", "2a", 0, 0, 0], ["O", "4d", 0, 0.5, 0.25], ["S", "4e", 0, 0, 0.4069]], "relaxed_in": "r²SCAN", "starting_structure": "a calculated one from the Materials Project"}, "values": {"neel_temperature_without_4f_moments_K": 118, "mean_field_temperature_without_4f_moments_K": 295, "curie_weiss_temperature_without_4f_moments_K": -78, "model_keeps_the_order": true, "magnon_bandwidth_meV": 52, "fastest_magnon_speed_km_per_s": 15, "mean_spins_with_what_they_induce_μB": {"Fe": 4.0}, "chief_couplings": [{"pair": "Fe–Fe", "distance_Å": 4.01, "neighbours": 2, "spins": "opposed", "J_meV": -24.1}, {"pair": "Fe–Fe", "distance_Å": 4.01, "neighbours": 2, "spins": "parallel", "J_meV": 14.1}]}, "ground_state": {"method": "r²SCAN", "program": "our DFT code", "energy_above_hull_meV_per_atom": 55, "magnetic_order_without_4f_moments": "antiferromagnetic"}, "notes_on_the_results": {"notes": ["Those differ slightly, which adds to the error of any difference between the runs, and can by itself fail a check.", "They are fitted to E = −Σ J e·e over pairs of unit vectors, so a positive J favours parallel spins. There are 5 couplings, out to 9.0 Å, which take in those of longer bonds. Of the couplings, 3 are too small to tell from none, and taken as none. The fit has no separate term for one bond within that reach, at 6.34 Å, so its coupling is either missing or taken in by others. The fit misses the energies by 2.5 meV per spin, where those energies span 61 meV per spin. So large a misfit could hide weak couplings that matter, so the results are rough. The 4f spins of Pr are left out, since those electrons are held in the core. So these results are for the other spins alone. In the real crystal the 4f spins couple to those, which can change the order, its temperature and its magnons, most where the other spins' own couplings are weak.", "All of one atom's couplings add up to: Fe +76.3 meV. In such a sum each counts as positive where it favours this order. In the model, parallel spins lie 48 meV per spin above this order, with the structure held.", "In the model this order is stable against every small turn, so no spiral, canting or other order lies lower.", "In one direction its order has next to no stiffness, since its layers or chains are hardly coupled or since couplings cancel, and a lone layer or chain of such spins never quite orders. So the Monte Carlo's figure is only an estimate: the temperature at which the order spreads across the finite sample that was simulated, or across one of its layers. Whether and where the real crystal orders would depend on its anisotropy and on quantum fluctuations, which are left out.", "The magnons are from linear spin-wave theory without anisotropy. The lowest branch's long waves travel at up to 11 km/s. Another branch, with little or no gap, reaches 15 km/s, by the same theory in our own scripts. The second is taken as the magnons' speed.", "The remaining notes are on the crystal's structure and ground state.", "Without a U, the gap in r²SCAN of a compound with moments on an open d shell can be several times too narrow."]}, "run_times": {"this_property": ["Our DFT code, r²SCAN single point, 3 runs (spin-polarised): from 12 s (18 atoms, 80 k-points) to 32 s (36 atoms, 45 k-points) on 16 vCPUs (AMD EPYC), summing to 69 s.", "Our DFT code, r²SCAN single point, 7 runs (spin-polarised): from 17 s (9 atoms, 147 k-points) to 28 s (18 atoms, 75 k-points) on 4 vCPUs (AMD EPYC), summing to 2.6 min.", "Our DFT code, r²SCAN single point, 2 runs (spin-polarised): 23 s (18 atoms, 80 k-points) and 55 s (36 atoms, 45 k-points) on 16 vCPUs (AMD EPYC).", "Our DFT code, r²SCAN single point (9 atoms, 147 k-points, spin-polarised): 16 s on 4 vCPUs (AMD EPYC).", "UppASD, classical Heisenberg Monte Carlo temperature scan with the model's ground state and spin waves (8 spins and 16 couplings per cell, supercells of some thousands of spins): 69 s on 16 vCPUs (AMD EPYC).", "Together these used 69 vCPU-minutes."]}}